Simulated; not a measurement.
{"formula": "MgHfO3", "space_group": "R3c", "property": "spontaneous polarisation and its reversal", "method": {"name": "r²SCAN, by the Berry phase along a path from a relaxed non-polar structure, at 0 K", "program": "The DFT code, with our own scripts for that structure, the path, the branch and the barrier", "known_error": "In our tests on 22 ferroelectric phases, the polarisation at 0 K was typically 28% from the one measured at finite temperature and usually too high, by half or more in all five with barriers under 5 meV per atom. At worst it was 6.6 times the measured one in SrBi₂Ta₂O₉ and 3.5 times in Sn₂P₂S₆, or 1.9 and 2.3 times other published values, which we took up only after seeing those misses. No measurement tests the barrier or the field."}, "notes": ["The polarisation is the change from the reference, a non-polar structure halfway to the reversed crystal, on the one branch that the Berry phase follows over 7 points of a path from there to the crystal, which are interpolated and not relaxed. It is the charge that this route carries, and one that moves other atoms, or turns whole molecules, can give another size or the opposite sign.", "The reference was relaxed with its symmetry held, and is given with its own axes, origin and order of sites.", "The shifts of the crystal's sites run from the reference to the crystal, and are measured from the mean of the O atoms.", "The reference is the top of the path. Another route could be easier.", "The ideal field comes from the path's steepest slope of the energy against the polarisation, with the whole crystal turning over at once. Real crystals switch at far lower fields, by moving the walls between domains, if they don't break down first.", "The values leave out spin–orbit coupling.", "The remaining notes are on the crystal's structure and ground state.", "The gap in r²SCAN is typically 20 to 30% too narrow, by our tests."], "caution": "Some of these results are doubtful; see the notes after them.", "structure": {"cell": {"a": 5.262, "c": 14.206}, "sites": [["Mg", "6a", 0, 0, 0], ["Hf", "6a", 0, 0, 0.2106], ["O", "18b", 0.0345, 0.3618, 0.2739]], "relaxed_in": "r²SCAN", "starting_structure": "a calculated one, made by putting other elements into a structure from the Materials Project or the Crystallography Open Database and relaxing it with the learned potential PET-OMat"}, "values": {"spontaneous_polarisation_μC_per_cm2": 80.2, "switching_barrier_upper_bound_meV_per_atom": 96.0, "polar_well_depth_upper_bound_meV_per_atom": 96.0, "ideal_switching_field_upper_bound_MV_per_cm": 26.2, "its_components_along_the_axes_μC_per_cm2": {"c": 80.2}, "quanta_between_branches_μC_per_cm2": {"c": 200}, "shifts_along_the_polarisation_Å": {"Mg": 0.84, "Hf": 0.28, "O": 0.0}, "reference_band_gap_eV": 4.86, "reference_energy_above_the_crystal_meV_per_atom": 96.0, "reference_structure": {"space_group": "R-3c", "cell": {"a": 5.375, "c": 14.183}, "sites": [["Mg", "6a", 0, 0, 0.25], ["Hf", "6b", 0, 0, 0], ["O", "18e", 0.3635, 0, 0.25]]}}, "ground_state": {"method": "r²SCAN", "program": "dft", "energy_above_hull_meV_per_atom": 32, "magnetic_order": "none"}, "notes_on_the_results": {"notes": ["The path has a gap at every point that was calculated.", "Another reference, in space group R-3c, lies 292 meV per atom above the crystal. Its unrelaxed path's barrier is 292 meV per atom. By that route the polarisation would be 120 μC/cm² along −c, since other atoms end in other places, and so more or less charge is carried across the crystal.", "The search went on to far references, which take a large shear, or a shift of over 1.2 Å for some atom or 0.56 Å as a root mean square. Their paths' values are printed only for comparison, since a real crystal may well not switch by so long a route.", "A far one, in space group C2/c, lies 459 meV per atom above the crystal. Its unrelaxed path's barrier is 459 meV per atom, and it carries 13.4 μC/cm².", "A far one, in space group Pm-3m, lies 643 meV per atom above the crystal. Its unrelaxed path's barrier is 643 meV per atom, and it carries 80.2 μC/cm²."]}, "run_times": {"this_property": ["r²SCAN relaxation, 7 runs (10 atoms): from 5 s (108 k-points, 2 steps) to 13 s (100 k-points, 10 steps) on 4 vCPUs, summing to 58 s.", "r²SCAN single point, 5 runs: from 4 s (5 atoms, 9×9×9 k-mesh) to 9 s (10 atoms, 336 k-points) on 4 vCPUs, summing to 30 s.", "r²SCAN single point with band energies, 9 runs: from 3 s (5 atoms, 128 k-points, bands at 49 k-points) to 13 s (10 atoms, 72 k-points, bands at 150 k-points) on 4 vCPUs (AMD EPYC), summing to 54 s.", "r²SCAN single point with Berry-phase polarisation, 33 runs (10 atoms): from 8 s (5×5×5 k-mesh) to 41 s (7×7×7 k-mesh) on 4 vCPUs, summing to 10 min.", "The learned potential PET-OMat, screening of polarisation-switching paths (10 atoms, 2 paths): 13 s on 4 vCPUs (AMD EPYC).", "Together these used 52 vCPU-minutes."]}}